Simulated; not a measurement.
{"formula": "ScPdSb", "space_group": "F-43m", "property": "relaxed structure and formation energy", "method": {"name": "r²SCAN", "program": "dft", "known_error": "On compounds other than oxides and halides in our tests, it missed measured formation enthalpies by 0.06 eV per atom and volumes by 1.6% on average."}, "notes": ["A learned potential took the relaxation's first steps, and DFT finished it. No distortion of lower symmetry was looked for, except any that an order of spins or orbitals brings, so the crystal may be unstable against one.", "The values with spin–orbit coupling rest on a further run, with no atom moved. All the others leave it out.", "The hull is built from a list of measured and predicted phases of these elements, in the same method. Most of those were relaxed by a learned potential and then loosely by DFT, which in a few left the potential's cell as it was.", "In our tests the cohesive energies of 22 transition metals missed by 0.4 eV per atom on average, and a compound carries its elements' errors in proportion.", "Our list of phases has no other structure of this formula, so none was compared."], "caution": "Some of these results are doubtful; see the notes after them.", "values": {"formation_energy_eV_per_atom": -1.141, "energy_above_hull_meV_per_atom": 0, "cohesive_energy_eV_per_atom": 4.7, "band_gap_eV": 0.33, "gap_is_direct": false, "least_direct_gap_eV": 1.23, "density_g_per_cm3": 7.11, "volume_Å3_per_atom": 21.26, "magnetic_order": "none", "formation_energy_with_spin_orbit_eV_per_atom": -1.137, "band_gap_with_spin_orbit_eV": 0.27, "least_direct_gap_with_spin_orbit_eV": 1.18, "dimensions_of_bonding": 3, "is_polar": false, "nearest_neighbours_Å": {"Pd–Sb": 2.75, "Sc–Pd": 2.75}, "neighbours": {"Sc": "4 Pd at 2.75 Å and 6 Sb at 3.17 Å", "Pd": "4 Sb at 2.75 Å and 4 Sc at 2.75 Å", "Sb": "4 Pd at 2.75 Å and 6 Sc at 3.17 Å"}, "lowest_mixture_of_other_formulas": [{"formula": "ScPd2Sb", "space_group": "Fm-3m", "share_of_atoms": 0.667, "formation_energy_eV_per_atom": -0.848, "structure_is_by_analogy": true}, {"formula": "ScSb", "space_group": "Fm-3m", "share_of_atoms": 0.333, "formation_energy_eV_per_atom": -1.121, "structure_is_from": "the Materials Project"}], "energy_above_that_mixture_meV_per_atom": -202}, "measured": ["Measured: band gap 0.23 eV."], "structure": {"cell": {"a": 6.342}, "sites": [["Sc", "4a", 0, 0, 0], ["Pd", "4c", 0.25, 0.25, 0.25], ["Sb", "4b", 0.5, 0.5, 0.5]], "relaxed_in": "r²SCAN", "before_relaxation": {"source": "a calculated one from the Materials Project", "space_group": "F-43m", "cell": {"a": 6.35}, "sites": [["Sc", "4a", 0, 0, 0], ["Pd", "4c", 0.25, 0.25, 0.25], ["Sb", "4b", 0.5, 0.5, 0.5]]}}, "notes_on_the_results": {"notes": ["With a gap as narrow as this crystal's, r²SCAN can put the wrong valley lowest, as it does in Ge.", "The formation energy is relative to hcp Sc (ferromagnetic in r²SCAN, unlike the real metal; the moments lower it by about 40 meV per atom), fcc Pd (ferromagnetic in r²SCAN, unlike the real metal; the moments lower it by about 10 meV per atom) and rhombohedral Sb.", "The relaxed crystal is itself among the listed phases, one from the Materials Project, and the Materials Project or the COD lists a sample in its space group.", "No moments survive from a start with parallel spins.", "The band gap is indirect, from Γ to X. The least direct gap lies at a point near k = (0.17, 0.06, 0). Here k is in the reciprocal axes of the conventional cell.", "Without spin–orbit coupling, a narrow gap in r²SCAN of a compound of Sb, Te, Hg or Tl can be too wide as well as too narrow."]}, "run_times": {"relaxation_and_ground_state": ["r²SCAN single point, 6 runs (3 atoms): from 1 s (6×6×6 k-mesh, light settings) to 7 s (9×9×9 k-mesh) on 4 vCPUs, summing to 23 s.", "r²SCAN relaxation (3 atoms, 7×7×7 k-mesh, 2 steps): 6 s on 4 vCPUs (Intel Xeon).", "r²SCAN single point with band energies, 3 runs (3 atoms, 7×7×7 k-mesh): from 4 s (bands at 15 k-points) to 10 s (bands at 73 k-points) on 4 vCPUs (Intel Xeon), summing to 21 s.", "r²SCAN+SOC single point with band energies (3 atoms, 6×6×6 k-mesh, bands at 10 k-points): 11 s on 4 vCPUs (Intel Xeon 6975P-C).", "Together these used 4.1 vCPU-minutes."]}}